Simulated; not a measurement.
{"what": "the N 1s XPS line, atom by atom", "series": ["the N 1s line in this stack, by the atom's bonds and depth, with typical atoms of the commonest and the most unlike bondings", "the N 1s line of N in each bonding at an interface, from that of the amorphous Si₃N₄ there, by the stack"], "stack": "Si₃N₄ on Si(001)", "model": "The clean cell has 253 atoms and is 11.5 × 11.5 Å in the plane. It repeats 19 Å of Si and 10 Å of amorphous Si₃N₄, with no vacuum. In the plane the Si has r²SCAN's lattice constant (a = 5.444 Å). The film is one small network of about 2.9 g/cm³, which stands in for the glass. 12% of its atoms are H, which its band edges and permittivity leave out. The channel's atoms with one, two and three bonds to N number 1, 6 and 2 at interface 1, and 2, 5 and 3 at interface 2. The cell has one twofold N atom and one fourfold N atom. The cell is one of 48 networks that were annealed by switching bonds under a model of springs, with 18 H atoms on chosen sorts of site. The learned potential PET-MAD relaxed the lowest, and r²SCAN chose among eight for a low energy, a clean gap, a small field in the channel and a usual density. The cell was aged until 47 anneals and pushes with PET-MAD proposed nothing that r²SCAN put 0.01 eV lower. r²SCAN then relaxed its atoms and its period. A real interface has many local structures, and this is only one.", "method": "XPS binding energies by ΔSCF in VASP 6.6.1, with plane waves to 420 eV and PAW potentials, in the screened hybrid HSE06, the meta-GGA r²SCAN and the GGA PBEsol, each self-consistent. A binding energy is the total energy with one core electron taken from one atom, less the ground state's, with the atoms held. The valence electrons relax about the hole. The hole is spherical and has no spin, and the other core electrons are frozen, so there are no multiplets, spin–orbit splittings, satellites or widths. The structures were relaxed beforehand in our DFT code's HSE06. The runs have the one k-point (¼, ¼, ¼). The electron leaves the cell, and the hole's periodic images are removed by this study's own solution of Komsa and Pasquarello's model, with the layers' calculated optical permittivities. That leaves a lone hole at its nearest interface, with the thick layer on each side going on for ever, and with any layer of under 8.5 Å between them as it is. No layer has free carriers. The PAW files are H, N and Si_GW. VASP's warning from BRMIX comes once, as a charged cell's run starts from neutral atoms' densities, and is harmless there. Where mixing didn't settle, a run went on by direct minimisation, and any error from FEXCP is that first try's.", "known_errors": "Against measurements, this study's HSE06 values (r²SCAN's at metals) were off on average by 0.32 eV (28.4%) in 55 shifts of atoms at interfaces or defects (with the right sign in 50 of the 51 of 0.3 eV or more), 0.33 eV (12.1%) in 16 shifts between layers (with the right sign in 16 of the 16 of 0.3 eV or more) and 0.42 eV (42% of a typical shift of 1 eV) in 38 lines counted from another element's or from a metal's Fermi level. Our marks are 25% with nine right signs in ten for each of the first two groups, and 0.5 eV for the third. By those, the first misses. Without GeO₂'s values, whose miss led us to change Ge's PAW file, the first group was 0.29 eV (26.6%) off, and the first misses. 49 more measured values have no calculated one. A measured peak's assignment to a bonding is itself often inferred, and some were measured on another shell, as Ga's and Ge's 3d. As a test of the frozen core, HSE06's shifts between gas molecules were set against all-electron ΔSCF in PySCF: N 1s was, on average over 5 shifts, 0.07 eV (2%) off. In r²SCAN, a cell of twice the area moved six shifts in three clean stacks by up to 0.04 eV (4% of a shift of 1 eV), and a 4 × 4 mesh of k-points by up to 0.01. A shift between two layers includes this model's interface dipole. Its error can only be judged from the band offsets, which have the functional's own error too. In our DFT code's HSE06 its barrier for holes from Si into amorphous Si₃N₄, as a mean over its interfaces, is 0.43 eV (23%) under the median of 5 laboratories' measurements.", "conventions": "A shift is positive where the binding energy is higher, and counts from a layer's mean line in the clean stack: N 1s from that of the amorphous Si₃N₄. A mean line is that of the layer's regular inner atoms, with their mean initial state and the mean screening of up to three of them. A shift's initial-state part is that of the core's Kohn–Sham level in the ground state, and its final-state part is the rest, which comes from how the hole is screened. Each binding energy is calculated as a difference from the same line in a gas, and put on an absolute scale by the measured N 1s at 405.56 eV in NH₃ (as given in Huang, J. Chem. Theory Comput., 20, 7990, 2024). A shift uses no measured value. The valence edge of Si is its bulk's, at the layer's middle in the clean stack, in each functional's own bands, and a crystal's includes spin–orbit coupling. Its distance from this cell's last filled level is our DFT code's, with r²SCAN's for PBEsol. A measurement from the Fermi level is higher by that level's height over the edge. An IAO charge is an atom's charge in our DFT code's intrinsic atomic orbitals, in HSE06, without the hole. Atoms keep their numbers in the clean stack. A depth counts from the plane that divides two layers, which an interface's own atoms can lie on either side of. Both interfaces are Si(001) under Si₃N₄.", "mean_lines": [{"line": "N 1s", "layer": "amorphous Si₃N₄", "inner_atoms": 18, "of_which_a_hole_counts_in_the_mean": 3, "shift_eV": "the zero", "N 1s binding energy from the valence edge of Si, eV": {"HSE06": 397.28, "r²SCAN": 397.53, "PBEsol": 397.8}, "standard_deviation_of_their_initial_state_shifts_in_PBEsol_eV": 0.38, "slope_of_the_layer's_initial_state_shifts_along_z_in_PBEsol_eV_per_nm": -0.1, "part of the line that is screening by the other layers, in the continuum model, eV": -0.11}], "atoms_with_a_hole": [{"atom": "N151", "place": "0.5 Å into the Si from interface 1", "bonds_angstrom": {"H152": 1.025, "Si113": 1.755, "Si111": 1.76}, "bond_angles_degrees": [109, 111, 129], "iao_charge": -1.0, "N 1s shift, eV": {"HSE06": 0.04, "r²SCAN": 0.06, "PBEsol": -0.02}, "parts_of_PBEsol's_shift_eV": {"initial_state": 0.31, "final_state": -0.33}}, {"atom": "N225", "place": "0.4 Å into the Si from interface 1", "bonds_angstrom": {"Si184": 1.76, "Si112": 1.767, "Si110": 1.802}, "bond_angles_degrees": [116, 116, 122], "iao_charge": -1.06, "N 1s shift, eV": {"HSE06": -0.29, "r²SCAN": -0.31, "PBEsol": -0.31}, "parts_of_PBEsol's_shift_eV": {"initial_state": 0.31, "final_state": -0.62}}, {"atom": "N129", "place": "4.4 Å into the amorphous Si₃N₄ from interface 1", "bonds_angstrom": {"H130": 1.012, "Si164": 1.685, "Si156": 1.699}, "bond_angles_degrees": [108, 117, 119], "iao_charge": -1.05, "N 1s shift, eV": {"HSE06": 0.2, "r²SCAN": 0.23, "PBEsol": 0.16}, "parts_of_PBEsol's_shift_eV": {"initial_state": -0.27, "final_state": 0.43}}, {"atom": "N215", "place": "4.4 Å into the amorphous Si₃N₄ from interface 2", "bonds_angstrom": {"Si179": 1.747, "Si193": 1.75, "Si178": 1.793}, "bond_angles_degrees": [85, 119, 120], "iao_charge": -1.08, "N 1s shift, eV": {"HSE06": 0.11, "r²SCAN": 0.09, "PBEsol": 0.1}, "parts_of_PBEsol's_shift_eV": {"initial_state": 0.18, "final_state": -0.08}}, {"atom": "N235", "place": "4.3 Å into the amorphous Si₃N₄ from interface 2", "bonds_angstrom": {"Si165": 1.764, "Si155": 1.764, "Si171": 1.786}, "bond_angles_degrees": [116, 118, 125], "iao_charge": -1.09, "N 1s shift, eV": {"HSE06": 0.38, "r²SCAN": 0.38, "PBEsol": 0.35}, "parts_of_PBEsol's_shift_eV": {"initial_state": 0.42, "final_state": -0.07}}, {"atom": "N197", "place": "3.8 Å into the amorphous Si₃N₄ from interface 2", "bonds_angstrom": {"Si177": 1.697, "Si170": 1.714, "Si180": 1.733}, "bond_angles_degrees": [113, 116, 123], "iao_charge": -1.15, "N 1s shift, eV": {"HSE06": -0.42, "r²SCAN": -0.42, "PBEsol": -0.38}, "parts_of_PBEsol's_shift_eV": {"initial_state": -0.53, "final_state": 0.15}}, {"atom": "N199", "place": "1.9 Å into the amorphous Si₃N₄ from interface 2", "bonds_angstrom": {"Si189": 1.786, "Si194": 1.878, "Si157": 1.971, "Si162": 1.972}, "iao_charge": -0.98, "N 1s shift, eV": {"HSE06": 1.36, "r²SCAN": 1.31, "PBEsol": 1.23}, "parts_of_PBEsol's_shift_eV": {"initial_state": 1.75, "final_state": -0.52}}, {"atom": "N247", "place": "0.2 Å into the amorphous Si₃N₄ from interface 2", "bonds_angstrom": {"Si185": 1.642, "Si9": 1.675}, "bond_angles_degrees": [130], "iao_charge": -1.14, "N 1s shift, eV": {"HSE06": -2.26, "r²SCAN": -2.22, "PBEsol": -2.07}, "parts_of_PBEsol's_shift_eV": {"initial_state": -1.28, "final_state": -0.79}}, {"atom": "N125", "place": "at interface 2", "bonds_angstrom": {"H126": 1.025, "Si195": 1.704, "Si6": 1.72}, "bond_angles_degrees": [113, 115, 126], "iao_charge": -1.01, "N 1s shift, eV": {"HSE06": -0.51, "r²SCAN": -0.48, "PBEsol": -0.51}, "parts_of_PBEsol's_shift_eV": {"initial_state": -0.31, "final_state": -0.2}}], "agreement_of_the_functionals_on_those_shifts": {"margin": 0.1, "all methods": {"on_each_atom's_sign": {"agree": 7, "disagree": 0, "too_close_to_tell": 2}, "on_each_pair's_order": {"agree": 32, "disagree": 0, "too_close_to_tell": 4}}, "r²SCAN against HSE06": {"on_each_atom's_sign": {"agree": 7, "disagree": 0, "too_close_to_tell": 2}, "on_each_pair's_order": {"agree": 33, "disagree": 0, "too_close_to_tell": 3}, "mean_difference": 0.00333, "mean_absolute_difference_as_percent_of_the_mean_size": 3.8, "mean_absolute_difference_in_changes_between_atoms_as_percent_of_their_mean_size": 3.4}, "PBEsol against HSE06": {"on_each_atom's_sign": {"agree": 7, "disagree": 0, "too_close_to_tell": 2}, "on_each_pair's_order": {"agree": 32, "disagree": 0, "too_close_to_tell": 4}, "mean_difference": -0.00667, "mean_absolute_difference_as_percent_of_the_mean_size": 9.3, "mean_absolute_difference_in_changes_between_atoms_as_percent_of_their_mean_size": 8.9}}, "PBEsol's initial-state shifts of all the N atoms, with no hole": [{"layer": "amorphous Si₃N₄", "bonded_to": "two Si and one H", "atoms": 14, "mean_eV": -0.06, "range_eV": [-0.36, 0.31]}, {"layer": "amorphous Si₃N₄", "bonded_to": "two Si", "atoms": 1, "mean_eV": -1.28}, {"layer": "amorphous Si₃N₄", "bonded_to": "three Si", "atoms": 56, "mean_eV": 0.02, "range_eV": [-0.89, 0.95]}, {"layer": "amorphous Si₃N₄", "bonded_to": "four Si", "atoms": 1, "mean_eV": 1.75}], "median minutes for one hole on 32 CPUs, with each functional starting from the last one's orbitals": {"PBEsol": 2.7, "r²SCAN": 3.7, "HSE06": 14.4}, "run_times": ["single points of the ground state in VASP, in PBEsol, then r²SCAN, then HSE06 (253 atoms): 1,359 s on 32 vCPUs (AMD EPYC).", "single points with a core hole in VASP, in PBEsol, then r²SCAN, then HSE06, 9 runs (253 atoms): 948 to 1,778 s each on 32 vCPUs (AMD EPYC)."]}